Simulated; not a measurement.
{"formula": "InN", "space_group": "P6_3mc", "property": "point defect", "of": {"defect": "In vacancy"}, "method": {"name": "HSE06 supercell at one k-point, with the atoms relaxed from where r²SCAN left them after a search in PBEsol, and corrected for its size, with r²SCAN's changes of energy in a larger supercell of 140 atoms", "program": "VASP 6.6.1, with our DFT code for the band gap and the permittivities, our DFT code for the step to the valence-band top and the gap's change on relaxing, and pydefect 0.10.1 for the correction", "known_error": "This sort of defect wasn't checked systematically, but donors' levels deeper than 0.1 eV were 0.3 eV from measured ones on average, and anion vacancies' 0.5 eV; those tests had no larger supercell, no relaxation in the hybrid and no host whose gap r²SCAN closes. Any check of this hybrid's levels against measurement, here or in the notes, used r²SCAN's step from the supercell's highest filled level to the valence-band top. None was repeated with the hybrid's own step, which is used here. That step is calculated in our DFT code, and is taken to be the same in VASP."}, "notes": ["Charges from +3 to −3 were calculated, in a supercell of 72 atoms whose images lie 10.6 Å apart. There, at one mean-value k-point, away from Γ, VASP relaxed 47 defect structures with PBEsol, and then, with r²SCAN, the best at each charge that the defect held. A relaxation stops, often at its first step in the second functional, once it is predicted to gain under 4 meV more in the first or 8 meV in the second, and that gain is counted. One that runs out of steps may have up to 50 meV left. The size correction (after Kumagai and Oba) uses a static permittivity of 13.3 to 15.8 by axis, from our DFT code's perturbation theory with r²SCAN. That functional gives this crystal a direct gap of only 0.07 eV, so the permittivity is a rough one, from a coarse k-mesh that avoids the points of high symmetry.", "A shallow level's depth isn't the hybrid's own, since the model takes its mass and permittivity from the study in r²SCAN."], "caution": "Some of these results are doubtful; see the notes after them.", "structure": {"cell": {"a": 3.548, "c": 5.722}, "sites": [["In", "2b", "1/3", "2/3", 0], ["N", "2b", "1/3", "2/3", 0.3794]], "relaxed_in": "r²SCAN", "starting_structure": "a measured one from the Crystallography Open Database"}, "values": {"host_band_gap_eV": 0.67, "stable_charges": null, "transition_levels": [{"charges": "+3/+2", "above_valence_band_eV": null, "below_conduction_band_eV": null}, {"charges": "+2/+1", "above_valence_band_eV": 0.56, "below_conduction_band_eV": 0.11}, {"charges": "+1/0", "above_valence_band_eV": 0.67, "below_conduction_band_eV": 0.0, "kind": "shallow donor"}]}, "ground_state": {"method": "r²SCAN", "program": "our DFT code", "energy_above_hull_meV_per_atom": 0, "magnetic_order": "none"}, "notes_on_the_results": {"notes": ["VASP then relaxed the perfect cell and seven of the defect's structures in HSE06, on the same lattice. The perfect cell's atoms moved by up to 0.01 Å, which gained 0.00 eV, and the defect's structures were given the same moves beforehand. The valence-band top is the perfect cell's highest level, moved by HSE06's own step from its k-point to the true top, and the gap of 0.7 eV is HSE06's by our DFT code. The step from the perfect cell's highest filled level to the valence-band top is 0.17 eV, by two HSE06 runs in our DFT code: the relaxed perfect supercell at its one k-point, and the crystal's own cell on a k-mesh, with its atoms given that part of the supercell's moves which keeps the crystal's symmetry. Having only one k-point shifts that level, usually downwards through the exact exchange, and counting the step from it cancels that error.", "The study in r²SCAN has these doubts. At a charge of +3 the search missed a lower structure, that of the next charge, so its energy and levels aren't settled. That charge may be the lowest in mid-gap, so the energy there isn't settled. The hybrid started only from its structures, so a level beside a charge of +3 isn't settled here either.", "With r²SCAN, VASP also relaxed the states that are stable or nearly so in a larger supercell, of 140 atoms whose images lie 13.6 Å apart, and corrected them likewise. That changed their energies by −0.02 eV at +3, +0.21 eV at +2 and +0.22 eV at +1. HSE06 wasn't run in that cell, and its energies at those charges are given the same changes. A still larger cell might move a level by up to as much again, either way.", "As the Fermi level rises through the gap, the defect's charge seems to go from +3 to +2, then +1, then 0. (+3/+2) isn't settled, and came out 0.25 eV above the valence-band top and 0.42 eV below the conduction-band bottom. (+2/+1) lies 0.56 eV above the valence-band top and 0.11 eV below the conduction-band bottom. (+1/0) is shallow: no deeper state of its electron was found, and a hydrogen-like model with a calculated band mass of 0.062 free-electron masses binds it by under 0.01 eV. No negative state was found to be stable in the gap.", "Counting from the valence-band top, the study from r²SCAN's energies, in the same gap, has (+3/+2) at 0.38 eV; (+2/+1) at 0.58 eV; (+1/0) shallow, under 0.01 eV from the conduction-band bottom by a hydrogen-like model. Not all of that study's levels are settled.", "At a charge of +1, one N atom nearby moves 2.5 Å, into the empty site, and then has 2 N at 1.26 to 1.38 Å, while one other N atom moves 2.3 Å towards the site, and 4 atoms have between them formed 3 N–N bonds of 1.26 to 1.41 Å. At a charge of +2, with one unpaired electron and 56% of the atoms' spin on three In and four N, one N atom nearby moves 2.5 Å, into the empty site, and then has 2 N at 1.28 to 1.38 Å, while one other N atom moves 2.2 Å towards the site, and 4 atoms have between them formed 3 N–N bonds of 1.28 to 1.41 Å. At a charge of +3, one N atom nearby moves 3.0 Å, into the empty site, and then has 3 N at 1.32 to 1.38 Å.", "The defect's own relaxation in HSE06 gained 0.09 eV at +3, 0.07 eV at +2, 0.07 eV at +1, 0.09 eV at 0, 0.06 eV at −1, 0.07 eV at −2 and 0.05 eV at −3.", "No figures are given for its capture of an electron at a charge of +3, since the larger supercell changed the energies of the two charges very unequally, but the atoms' relaxation between them was calculated only in the smaller one.", "At a charge of −1 or above, the vacancy's holes can bond the anions around it in many ways. So further starting structures brought those anions together, or moved one towards the empty site. The most promising new structures, if any, were also relaxed in r²SCAN, and count where it finds them clearly lower. A still lower one isn't ruled out. That near the valence-band top, and at so high a charge, (+3/+2) may not lie in the gap at all, given the error of the correction for the cell's size.", "At a charge of +3 it has in effect become N on In's site beside a vacancy of N. No barrier to that change was calculated, so a plain vacancy may persist, with other levels. With so narrow a gap in r²SCAN the bands are far from parabolic, so the band mass is rough, and so is a shallow level's depth. Only the nearest neighbours are listed, so longer bonds may be left out.", "The remaining notes are on the crystal's structure and ground state.", "In r²SCAN, a gap as narrow as this crystal's is often half the real one, or less."]}, "run_times": {"this_property": ["Our DFT code, r²SCAN single point, 2 runs (4 atoms): 3 s (196 k-points) and 9 s (4,332 k-points) on 4 vCPUs (AMD EPYC).", "Our DFT code, HSE06 single point with band energies, 2 runs (4 atoms, 320 k-points): 15 s (bands at 1 k-point) and 22 s (bands at 3 k-points) on 16 vCPUs (AMD EPYC).", "Our DFT code, r²SCAN single point with band energies (4 atoms, 320 k-points, bands at 4 k-points): 4 s on 4 vCPUs (AMD EPYC).", "Our DFT code, r²SCAN DFPT permittivity and Born charges with their ground state (4 atoms, 144 k-points): 38 s on 4 vCPUs (AMD EPYC).", "Our DFT code, r²SCAN DFPT Γ-point phonons with their ground state (4 atoms, 144 k-points): 2.7 min on 4 vCPUs (AMD EPYC).", "pydefect, finite-size charge corrections, 63 runs: 2 to 4 s each on 4 vCPUs, summing to 2.5 min.", "Our DFT code, HSE06 single point of the perfect supercell for the step to the valence-band top (72 atoms, 1 k-point): 26 s on 16 vCPUs (Intel Xeon).", "Our DFT code, HSE06 single point with band edges, on the relaxed atoms, for the step to the valence-band top (4 atoms, 320 k-points): 11 s on 16 vCPUs (Intel Xeon).", "Our DFT code, HSE06 single point with band edges for the step to the valence-band top (4 atoms, 320 k-points): 10 s on 16 vCPUs (Intel Xeon).", "Its runs, timed or not, include those on the perfect crystal, and the semilocal search for the defect's structures."]}}